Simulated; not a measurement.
{"material": "amorphous SiO₂/largely crystalline HfO₂ with an oxide layer of Ti, at 10.9×10¹⁴ cations/cm²", "family": "thinner and thicker dipole layers between amorphous silica and largely crystalline hafnia", "design": {"dopant": "Ti", "codopant": null, "share": 50, "cations": 12}, "added_cations_1e14_per_cm2": {"Ti": 10.88}, "method": "Learned potentials made this structure. NEP89 quenched the two films, and PET-MAD relaxed them, and then, with every mass set to 25 u, melted the middle of the stack at 5000 K, held it at 3200 K for 4.5 ps, cooled it to 1400 K in 9 ps and then to 100 K, and relaxed it. r²SCAN at 500 eV (PAW, Γ point, dipole correction) then relaxed it for up to 12 steps, towards 0.12 eV/Å. Atoms tagged 0 stayed where the potentials put them, and those tagged 2 moved as one body. The undoped stacks' and crystalline oxides' values were calculated beforehand in the DFT code, with the same PAW files. A threshold shift is the vacuum step of a blank, which is the same stack with a layer of HfO₂, less this stack's. The blank's layer has as many cations as this one. What HSE06 adds to the blank is taken from a blank with eight. No cell was tested for whether bonds still join the silica to the hafnia.", "check_against_measurements": "At this dose the method failed its check. With La, Al and Y, mean shifts from the blank were 0.37 V off, where predicting no shift gives 0.29, though the three came out in the measured order. From the stack with no layer, which wasn't the check's zero, they were 0.20 V off. The measured values were interpolated or scaled from other doses, and the other elements and quantities are unchecked at this one. Measured with Ti alone, in other stacks: about +0.25 V for 1 nm of its oxide (Maeng et al., Applied Physics Letters 96, 082905, 2010).", "limits": "There is no silicon channel, gate metal or fixed charge, and the layer was put at the interface by hand. The potentials have no explicit long-range electrostatics. PET-MAD's energies favour large dipoles more than r²SCAN's do, so it probably exaggerates differences between layers. The slab's free faces can set its gap. The melt's height is fixed by an assumed volume for each oxide, which the added thickness mostly repeats.", "note": "This is one small glass. Its step scatters from glass to glass by 0.6 to 1.2 V, depending on the layer, so only the mean of many is a prediction. A state's shares are as the DFT code divides it among the atoms, and another division would give other shares.", "zero_of_the_shifts": "The blank only adds HfO₂ to HfO₂, which should shift nothing, yet its vacuum step lies 0.41 ± 0.05 V from that of the stack with no layer, for an unknown cause. So the zero of these shifts is unsure by about that much, and those from the blank were mostly more negative than the measured ones. This layer's mean shift is negative from the blank and positive from the stack with no layer, so the calculation doesn't show which way it moves a threshold.", "threshold_shift_of_all_cells_V": {"mean": -0.198, "standard_error": 0.073, "cells": 126, "mean_from_the_stack_with_no_layer": 0.211}, "r2SCAN": {"vacuum_step_hafnia_less_silica_eV": -2.563, "slab_gap_eV": 2.852, "highest_filled_state_shares": {"Si": 0.02, "O": 0.94, "Hf": 0.0, "Ti": 0.04}, "lowest_empty_state_shares": {"Si": 0.0, "O": 0.19, "Hf": 0.04, "Ti": 0.77}, "threshold_shift_V": 0.876, "largest_force_left_eV_per_angstrom": 0.065, "dopants": {"Ti": {"effective_coordination_number": 4.67, "oxygen_bond_angstrom": 1.897, "share_of_its_oxygens_on_Si": 0.22, "share_of_its_oxygens_on_Hf": 0.46}}, "Si_O_Si_bridges": 44, "oxygens_on_one_Si": 8, "O_O_bonds": 0}, "structure_from_the_learned_potentials": {"cell_angstrom": [10.5, 10.5, 30.0], "elements": "Si O Si O O O O O O Si O O O O Si Si O Si O Si O O O O Si O Si Si O O Si O O Si Si Si O O O Si O Si O O O Si Si Si Si O O O O O O O O O O O Si Si O O Si O O Si O O O O Hf O O O O O O O O O O O Hf Hf Hf O Hf O O O O O Hf Hf O O Hf O Hf O O O Hf O O O O Hf Hf O O Hf O O O O Hf Hf O O Hf Hf O O Hf O O Hf O O O Hf Hf O O O Hf O Hf O Hf O Ti O O O O Ti O O O Ti O O O Ti O O O O Ti O O O Ti Ti Ti O O Ti Ti Ti O O O O O Ti", "tags": "111010101100101011100001100001100000100110101101111001101110001000011100111121222112111212221112212122221211222122212111211211122111122112212222111111111111111111111111111111111111", "positions_angstrom": [[5.526, 10.054, 11.32], [10.434, 1.011, 10.394], [3.014, 8.821, 11.922], [9.895, 1.526, 6.216], [6.199, 3.175, 12.533], [2.95, 8.216, 5.494], [2.256, 8.574, 15.76], [3.954, 6.67, 8.918], [8.438, 1.865, 12.001], [9.846, 1.062, 11.921], [7.539, 0.433, 5.447], [5.524, 9.154, 5.419], [1.279, 6.782, 11.785], [8.316, 4.594, 7.859], [8.146, 9.303, 11.51], [4.426, 3.384, 8.741], [3.049, 2.24, 12.653], [7.223, 4.418, 9.057], [1.891, 2.58, 10.387], [0.412, 2.685, 6.759], [1.203, 8.597, 7.405], [1.874, 0.763, 8.383], [1.94, 2.366, 6.342], [7.201, 5.762, 9.982], [8.24, 6.162, 11.147], [10.326, 4.081, 6.194], [7.068, 9.426, 5.889], [8.041, 10.284, 8.488], [0.317, 2.795, 8.388], [5.347, 9.004, 10.043], [1.832, 2.06, 13.754], [9.375, 7.399, 7.439], [2.1, 6.208, 6.988], [9.219, 7.242, 5.822], [4.06, 9.236, 6.148], [2.875, 1.327, 7.193], [0.438, 1.659, 12.967], [3.12, 4.274, 8.413], [8.546, 5.795, 5.496], [6.984, 2.321, 11.397], [6.728, 9.492, 12.271], [1.636, 7.568, 6.215], [8.369, 7.741, 11.366], [5.764, 4.244, 8.388], [7.421, 3.178, 10.082], [3.086, 3.12, 11.286], [8.265, 1.59, 6.324], [4.102, 8.312, 9.22], [0.475, 6.6, 10.43], [4.404, 3.034, 10.331], [7.905, 10.0, 10.048], [0.289, 7.352, 5.289], [3.415, 0.221, 6.149], [9.694, 5.639, 10.702], [2.847, 8.673, 10.261], [9.588, 9.929, 8.153], [7.843, 5.566, 12.603], [4.097, 10.038, 12.083], [9.407, 10.01, 12.241], [7.849, 1.303, 7.903], [10.303, 8.498, 8.202], [2.657, 5.803, 8.462], [1.371, 5.81, 9.382], [7.112, 9.356, 7.521], [8.732, 4.411, 6.315], [4.313, 8.902, 7.699], [8.168, 8.371, 5.287], [0.987, 1.73, 9.395], [1.749, 9.121, 12.944], [0.012, 8.005, 9.727], [4.19, 2.051, 7.839], [7.878, 3.098, 5.823], [4.551, 9.992, 19.055], [4.654, 4.648, 17.145], [0.947, 5.82, 21.016], [0.384, 4.389, 17.238], [0.834, 4.164, 24.712], [0.75, 0.552, 20.991], [4.335, 4.164, 24.712], [0.835, 9.413, 24.712], [9.587, 1.755, 22.703], [4.396, 0.903, 20.955], [1.456, 6.591, 14.261], [7.835, 9.412, 24.712], [6.257, 6.072, 16.809], [4.317, 4.746, 19.097], [6.06, 7.323, 20.545], [4.336, 9.412, 24.712], [2.592, 7.239, 20.523], [6.086, 9.73, 22.892], [6.084, 1.757, 22.703], [9.586, 9.729, 22.892], [2.379, 8.428, 18.685], [7.992, 6.937, 17.584], [0.821, 4.564, 19.305], [2.584, 8.262, 24.283], [4.332, 6.972, 24.65], [4.092, 10.356, 17.159], [9.586, 3.013, 24.285], [9.583, 5.663, 19.353], [4.336, 5.598, 23.182], [7.838, 4.163, 24.713], [7.838, 6.971, 24.653], [4.337, 1.723, 24.659], [9.608, 7.226, 20.603], [2.585, 4.482, 22.894], [6.28, 0.614, 19.04], [4.282, 8.474, 20.557], [9.586, 4.477, 22.89], [6.086, 3.012, 24.286], [9.586, 8.262, 24.283], [7.911, 0.494, 20.989], [0.836, 6.971, 24.656], [4.337, 0.35, 23.187], [2.58, 7.008, 22.698], [4.316, 5.89, 20.959], [0.836, 1.722, 24.658], [1.77, 3.474, 14.59], [7.773, 4.562, 19.489], [0.83, 9.764, 19.31], [2.587, 1.76, 22.704], [7.25, 7.281, 15.315], [9.534, 1.871, 20.483], [2.586, 3.014, 24.287], [0.704, 3.044, 20.657], [2.371, 5.629, 16.314], [2.452, 1.838, 20.625], [6.087, 4.48, 22.894], [6.086, 7.006, 22.7], [6.268, 1.816, 20.624], [7.727, 5.904, 21.065], [9.498, 0.531, 18.916], [9.198, 1.892, 16.266], [7.837, 0.348, 23.185], [0.835, 5.599, 23.182], [0.907, 8.355, 20.831], [5.78, 3.479, 19.677], [7.836, 1.721, 24.654], [0.837, 0.35, 23.186], [7.846, 8.397, 20.773], [7.838, 5.597, 23.183], [9.589, 7.005, 22.7], [6.086, 8.263, 24.282], [2.587, 9.734, 22.895], [8.175, 5.906, 14.335], [6.612, 4.931, 15.03], [2.612, 0.472, 19.218], [2.893, 4.663, 11.676], [10.043, 9.492, 15.402], [7.872, 9.636, 19.301], [6.013, 1.066, 10.974], [9.328, 4.683, 15.302], [9.609, 8.609, 19.102], [9.196, 3.594, 16.905], [9.399, 3.221, 18.851], [0.934, 0.077, 17.333], [2.736, 2.498, 16.947], [3.236, 3.891, 15.825], [4.638, 2.862, 15.111], [2.87, 3.454, 19.582], [6.094, 5.95, 19.008], [2.189, 0.879, 14.822], [5.395, 3.977, 13.98], [8.214, 9.591, 17.202], [9.593, 7.085, 14.597], [4.534, 7.272, 17.038], [9.645, 0.216, 16.754], [2.666, 6.042, 12.839], [2.78, 7.332, 17.094], [2.505, 5.922, 18.907], [3.732, 7.445, 12.458], [2.598, 0.716, 16.61], [8.791, 7.919, 16.356], [0.985, 8.45, 14.49], [3.951, 5.093, 14.089], [0.154, 7.114, 16.8], [6.232, 8.696, 18.974], [7.93, 3.072, 20.885], [7.572, 4.349, 17.439], [0.482, 5.738, 15.736]]}, "structure_after_r2SCAN": {"cell_angstrom": [10.5, 10.5, 30.0], "elements": "Si O Si O O O O O O Si O O O O Si Si O Si O Si O O O O Si O Si Si O O Si O O Si Si Si O O O Si O Si O O O Si Si Si Si O O O O O O O O O O O Si Si O O Si O O Si O O O O Hf O O O O O O O O O O O Hf Hf Hf O Hf O O O O O Hf Hf O O Hf O Hf O O O Hf O O O O Hf Hf O O Hf O O O O Hf Hf O O Hf Hf O O Hf O O Hf O O O Hf Hf O O O Hf O Hf O Hf O Ti O O O O Ti O O O Ti O O O Ti O O O O Ti O O O Ti Ti Ti O O Ti Ti Ti O O O O O Ti", "tags": "111010101100101011100001100001100000100110101101111001101110001000011100111121222112111212221112212122221211222122212111211211122111122112212222111111111111111111111111111111111111", "positions_angstrom": [[5.562, 10.051, 11.289], [10.453, 0.995, 10.387], [3.065, 8.834, 11.873], [9.895, 1.526, 6.216], [6.232, 3.159, 12.466], [2.95, 8.216, 5.494], [2.37, 8.525, 15.677], [3.954, 6.67, 8.918], [8.463, 1.857, 11.979], [9.87, 1.051, 11.908], [7.539, 0.433, 5.447], [5.524, 9.154, 5.419], [1.316, 6.79, 11.754], [8.316, 4.594, 7.859], [8.166, 9.299, 11.509], [4.426, 3.384, 8.741], [3.075, 2.229, 12.612], [7.223, 4.424, 9.04], [1.89, 2.587, 10.375], [0.412, 2.685, 6.759], [1.203, 8.597, 7.405], [1.874, 0.763, 8.383], [1.94, 2.366, 6.342], [7.204, 5.78, 9.952], [8.249, 6.165, 11.11], [10.326, 4.081, 6.194], [7.068, 9.426, 5.889], [8.041, 10.284, 8.488], [0.317, 2.795, 8.388], [5.374, 8.973, 10.039], [1.87, 2.045, 13.709], [9.375, 7.399, 7.439], [2.1, 6.208, 6.988], [9.219, 7.242, 5.822], [4.06, 9.236, 6.148], [2.875, 1.327, 7.193], [0.459, 1.657, 12.959], [3.12, 4.274, 8.413], [8.546, 5.795, 5.496], [7.023, 2.303, 11.342], [6.748, 9.506, 12.268], [1.636, 7.568, 6.215], [8.37, 7.731, 11.398], [5.764, 4.244, 8.388], [7.456, 3.185, 10.054], [3.102, 3.108, 11.251], [8.265, 1.59, 6.324], [4.12, 8.306, 9.204], [0.483, 6.604, 10.412], [4.425, 3.002, 10.318], [7.921, 9.98, 10.048], [0.289, 7.352, 5.289], [3.415, 0.221, 6.149], [9.708, 5.644, 10.696], [2.862, 8.698, 10.226], [9.588, 9.929, 8.153], [7.855, 5.504, 12.542], [4.134, 10.055, 12.051], [9.427, 10.005, 12.246], [7.849, 1.303, 7.903], [10.303, 8.498, 8.202], [2.657, 5.803, 8.462], [1.368, 5.804, 9.372], [7.112, 9.356, 7.521], [8.732, 4.411, 6.315], [4.313, 8.902, 7.699], [8.168, 8.371, 5.287], [0.99, 1.729, 9.386], [1.804, 9.124, 12.892], [0.012, 8.01, 9.73], [4.19, 2.051, 7.839], [7.878, 3.098, 5.823], [4.722, 9.937, 18.899], [4.781, 4.622, 17.037], [1.126, 5.762, 20.896], [0.521, 4.345, 17.136], [1.014, 4.113, 24.58], [0.926, 0.5, 20.871], [4.516, 4.113, 24.58], [1.016, 9.362, 24.58], [9.768, 1.704, 22.57], [4.566, 0.844, 20.832], [1.55, 6.556, 14.192], [8.016, 9.361, 24.579], [6.399, 6.051, 16.708], [4.486, 4.696, 18.986], [6.226, 7.278, 20.416], [4.517, 9.361, 24.58], [2.76, 7.19, 20.399], [6.267, 9.679, 22.76], [6.264, 1.706, 22.571], [9.767, 9.678, 22.759], [2.542, 8.384, 18.576], [8.14, 6.907, 17.468], [1.001, 4.514, 19.186], [2.765, 8.211, 24.151], [4.513, 6.921, 24.518], [4.248, 10.321, 17.028], [9.767, 2.962, 24.153], [9.761, 5.608, 19.24], [4.516, 5.546, 23.05], [8.018, 4.112, 24.581], [8.018, 6.92, 24.52], [4.518, 1.672, 24.527], [9.781, 7.175, 20.471], [2.766, 4.43, 22.762], [6.441, 0.565, 18.905], [4.444, 8.422, 20.421], [9.767, 4.426, 22.758], [6.266, 2.961, 24.154], [9.767, 8.21, 24.151], [8.076, 0.436, 20.862], [1.016, 6.92, 24.524], [4.518, 0.299, 23.054], [2.76, 6.957, 22.566], [4.489, 5.841, 20.842], [1.017, 1.671, 24.526], [1.84, 3.457, 14.554], [7.934, 4.496, 19.382], [1.0, 9.712, 19.197], [2.768, 1.709, 22.572], [7.35, 7.262, 15.215], [9.697, 1.82, 20.351], [2.766, 2.963, 24.155], [0.873, 2.98, 20.508], [2.493, 5.615, 16.223], [2.626, 1.78, 20.495], [6.268, 4.429, 22.762], [6.267, 6.954, 22.568], [6.429, 1.758, 20.487], [7.9, 5.852, 20.939], [9.67, 0.48, 18.797], [9.362, 1.852, 16.145], [8.018, 0.296, 23.053], [1.016, 5.548, 23.05], [1.082, 8.304, 20.72], [5.951, 3.429, 19.562], [8.016, 1.67, 24.522], [1.018, 0.299, 23.054], [8.018, 8.341, 20.645], [8.018, 5.546, 23.051], [9.77, 6.954, 22.568], [6.266, 8.211, 24.15], [2.767, 9.682, 22.763], [8.282, 5.865, 14.244], [6.729, 4.906, 14.963], [2.776, 0.428, 19.081], [2.942, 4.663, 11.614], [10.161, 9.457, 15.303], [8.042, 9.583, 19.174], [6.053, 1.055, 10.911], [9.451, 4.663, 15.205], [9.787, 8.559, 18.99], [9.338, 3.549, 16.796], [9.533, 3.159, 18.736], [1.081, 0.023, 17.221], [2.864, 2.466, 16.87], [3.346, 3.873, 15.732], [4.739, 2.855, 15.019], [3.057, 3.402, 19.489], [6.26, 5.904, 18.891], [2.26, 0.855, 14.757], [5.49, 3.997, 13.9], [8.357, 9.562, 17.122], [9.679, 7.076, 14.456], [4.7, 7.258, 16.953], [9.795, 0.18, 16.654], [2.729, 6.048, 12.754], [2.939, 7.3, 16.98], [2.668, 5.872, 18.79], [3.8, 7.454, 12.388], [2.739, 0.698, 16.522], [8.886, 7.896, 16.214], [1.069, 8.408, 14.423], [4.041, 5.091, 14.019], [0.242, 7.084, 16.665], [6.397, 8.647, 18.855], [8.094, 3.01, 20.779], [7.729, 4.314, 17.336], [0.598, 5.696, 15.637]]}, "run_times": ["melt and quench of 2 cells with the learned potential PET-MAD, 64 runs (180 atoms): 2,387 to 5,662 s each on 4 vCPUs (AMD EPYC, Intel Xeon).", "r²SCAN relaxation, 128 runs (180 atoms): 97 to 650 s each on 16 vCPUs (AMD EPYC, Intel Xeon).", "HSE06 single point, 4 runs (180 atoms): 464 to 600 s each on 16 vCPUs (AMD EPYC)."]}